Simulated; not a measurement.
{"formula": "Ca5Cu2Cd", "space_group": "I4/mcm", "property": "relaxed structure and formation energy", "method": {"name": "r²SCAN", "program": "dft", "known_error": "On alloys and other crystals with few anions or none in our tests, it missed measured formation enthalpies by 0.05 eV per atom and volumes by 1.5% on average. Its competing phases and elements may have used any of our builds. Put on one zero, their energies agreed within 0.13 meV per atom in nine of ten, but about one magnetic run in fifty ended in another state."}, "notes": ["A learned potential took the relaxation's first steps, and DFT finished it. No distortion of lower symmetry was looked for, except any that an order of spins or orbitals brings, so the crystal may be unstable against one.", "The hull is built from a list of measured and predicted phases of these elements, in the same method. Most of those were relaxed by a learned potential and then loosely by DFT, which in a few left the potential's cell as it was.", "In our tests the cohesive energies of 22 transition metals missed by 0.4 eV per atom on average, and a compound carries its elements' errors in proportion.", "The states at the Fermi level are averaged over about 0.1 eV.", "A label such as Ca1 counts that element's sites, in the structure's order.", "The formation energy is relative to fcc Ca, fcc Cu and hcp Cd.", "Our list of phases has no other structure of this formula, so none was compared."], "values": {"formation_energy_eV_per_atom": -0.168, "energy_above_hull_meV_per_atom": 0, "cohesive_energy_eV_per_atom": 2.58, "band_gap_eV": 0.0, "states_at_fermi_level_per_eV_per_atom": 0.65, "unenhanced_sommerfeld_coefficient_mJ_per_K2_per_mol_of_atoms": 1.53, "density_g_per_cm3": 3.18, "volume_Å3_per_atom": 28.69, "magnetic_order": "none", "dimensions_of_bonding": 3, "is_polar": false, "nearest_neighbours_Å": {"Cu–Cu": 2.47, "Ca–Cu": 3.05, "Ca–Cd": 3.35}, "neighbours": {"Ca1": "4 Cu at 3.20 Å, 8 Ca at 3.58 Å and 2 Cd at 3.68 Å", "Ca2": "3 Cu (2 at 3.05 and 1 at 3.20 Å), 2 Cd at 3.35 Å and 4 Ca (2 at 3.58, 1 at 3.72 and 1 at 3.79 Å)", "Cu": "1 Cu at 2.47 Å and 8 Ca (4 at 3.05 and 4 at 3.20 Å)", "Cd": "10 Ca (8 at 3.35 and 2 at 3.68 Å)"}, "lowest_mixture_of_other_formulas": [{"formula": "Ca2Cu", "space_group": "Pnma", "share_of_atoms": 0.562, "formation_energy_eV_per_atom": -0.084, "structure_is_from": "the Materials Project"}, {"formula": "Ca3Cd2", "space_group": "P4_2/mnm", "share_of_atoms": 0.312, "formation_energy_eV_per_atom": -0.31, "structure_is_from": "the Materials Project"}, {"formula": "CaCu", "space_group": "P2_1/m", "share_of_atoms": 0.125, "formation_energy_eV_per_atom": -0.108, "structure_is_from": "the Materials Project"}], "energy_above_that_mixture_meV_per_atom": -10}, "structure": {"cell": {"a": 7.893, "c": 14.735}, "sites": [["Ca", "4c", 0, 0, 0], ["Ca", "16l", 0.1696, 0.6696, 0.1394], ["Cu", "8h", 0.3895, 0.8895, 0], ["Cd", "4a", 0, 0, 0.25]], "relaxed_in": "r²SCAN", "before_relaxation": {"source": "a calculated one from the Materials Project", "space_group": "I4/mcm", "cell": {"a": 7.905, "c": 14.72}, "sites": [["Ca", "4c", 0, 0, 0], ["Ca", "16l", 0.169, 0.669, 0.1396], ["Cu", "8h", 0.3889, 0.8889, 0], ["Cd", "4a", 0, 0, 0.25]]}}, "notes_on_the_results": {"notes": ["The relaxed crystal is itself among the listed phases, one from the Materials Project, and the Materials Project or the COD lists a sample in its space group.", "No lower state came from starting with parallel spins."]}, "run_times": {"relaxation_and_ground_state": ["r²SCAN single point (16 atoms, 3×3×3 k-mesh, spin-polarised): 39 s on 4 vCPUs (AMD EPYC).", "r²SCAN relaxation (16 atoms, 5×5×5 k-mesh, 4 steps): 14 s on 16 vCPUs (AMD EPYC).", "r²SCAN single point, 4 runs (16 atoms): from 14 s (75 k-points, light settings) to 37 s (75 k-points, spin-polarised, light settings) on 4 vCPUs (AMD EPYC), summing to 1.8 min.", "r²SCAN single point with band energies (16 atoms, 5×5×5 k-mesh, bands at 61 k-points): 19 s on 16 vCPUs (AMD EPYC).", "Together these used 19 vCPU-minutes."]}}